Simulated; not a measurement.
{"formula": "Mn5Si3", "space_group": "P6_3/mcm", "property": "relaxed structure and ground state", "method": {"name": "OFR2", "program": "VASP 6.6.1", "in_general": "The crystal is relaxed with density functional theory in VASP, a plane-wave PAW code, using OFR2, a meta-GGA functional that takes the density's Laplacian in place of the orbitals' kinetic energy, with spin. DFT starts from a learned potential's guess (PET-MAD or PET-OMat) where that lies near the starting structure, and from the starting structure too where the guess goes far. A few collinear magnetic orders are tried wherever a moment survives, and the relaxation keeps the starting symmetry unless such an order lowers it. All this is at 0 K, for perfectly ordered crystals, without zero-point energy, spin–orbit coupling, a Hubbard U or long-range dispersion forces. VASP gives the energies, forces and stresses, and our own optimiser moves the atoms and the cell, with the stress corrected for the finite cutoff. In our tests 14 of 17 magnets with up to four atoms gave a result, for 4 to 38 core-hours each, and most larger ones hadn't after three hours on 16 CPUs. Its stress missed its energy's slope by enough to move the volumes of elemental H, Mn and Fe by 4 to 5%, and its forces on Zr were noisy by up to 0.08 eV/Å. Two elements that it doesn't take here converged in it to energies that seem too low by over 0.1 eV per atom, and a compound could do the same.", "caveats": ["In our tests this functional took one or more elements, which it isn't run on, to energies that seem too low by over 0.1 eV per atom. A compound could do the same."]}, "values": {"volume_Å3_per_atom": 12.02, "density_g_per_cm3": 6.2, "formation_energy_eV_per_atom": -0.344, "band_gap_eV": 0.0, "magnetic_order": "ferromagnetic", "net_spin_moment_μB_per_formula_unit": 12.01, "largest_atomic_spin_moment_μB": 2.83}, "structure": {"cell": {"a": 6.845, "c": 4.74}, "sites": [["Mn", "4d", "1/3", "2/3", 0], ["Mn", "6g", 0.2436, 0, 0.25], ["Si", "6g", 0.6011, 0, 0.25]], "relaxed_in": "OFR2", "starting_structure": "a measured one from the Crystallography Open Database", "before_relaxation": {"space_group": "P6_3/mcm", "cell": {"a": 6.91, "c": 4.814}, "sites": [["Mn", "4d", "1/3", "2/3", 0], ["Mn", "6g", 0.2358, 0, 0.25], ["Si", "6g", 0.5992, 0, 0.25]]}}, "measured": ["Measured at an unlisted temperature: a = 6.910 Å and c = 4.814 Å (Acta Chemica Scandinavica, 1960; COD 9016260). The relaxed volume is 3.4% smaller. In the measured cell, the relaxed fractional coordinates put every atom within 0.06 Å of its measured place."], "notes_on_the_results": {"notes": ["Relaxed Mn₅Si₃: space group P6_3/mcm, 16 atoms in the primitive cell, 12.02 Å³ per atom, 6.20 g/cm³", "Neighbours: Mn1 has 8 Mn (2 at 2.37 and 6 at 2.90 Å) and 6 Si at 2.41 Å. Mn2 has 5 Si (2 at 2.38, 1 at 2.45 and 2 at 2.60 Å) and 10 Mn (2 at 2.89 and 8 at 2.90 Å). Si has 9 Mn at 2.38 to 2.60 Å and 2 Si at 2.74 Å.", "Formation energy: −0.344 eV per atom, from antiferromagnetic γ-Mn (space group I4/mmm, not its usual form) and Si (space group Fd-3m).", "Magnetism: ferromagnetic, with a net moment of 12.01 μB per formula unit (μ₀M = 1.456 T). The moments within atomic spheres, whose radii are about 0.4 of each atom's shortest bond and so grow with it, are Mn1 1.81, Mn2 2.83, Si −0.11 μB.", "This is the lowest state found from 16 collinear starts. On the structure relaxed from parallel spins, rougher runs with fewer k-points give the states these energies in meV per Mn, by the share of pairs that are opposed: parallel, 0; none of Mn1–Mn1 at 2.37 Å, 1/3 of Mn1–Mn2 at 2.90 Å and none of Mn2–Mn2 at 2.90 Å, +21; none of Mn1–Mn1 at 2.37 Å, 1/3 of Mn1–Mn2 at 2.90 Å and 2/3 of Mn2–Mn2 at 2.90 Å, +35. With each relaxed and with the full k-points, the best other state lies 17.4 meV per Mn higher. The list leaves out further states, from +35 up.", "Band gap (OFR2): none, so it is a metal. The density of states at the Fermi level, averaged over about 0.1 eV, is 0.59 per eV per atom. Its spin polarisation is 8%, in favour of the minority spin."]}, "run_times": {"this_calculation": ["VASP, OFR2 single point, 4 runs (16 atoms, light settings): from 6.4 min (175 k-points) to 47 min (36 k-points, spin-polarised) on 4 vCPUs (AMD EPYC), summing to 98 min.", "VASP, OFR2 single point, 18 runs (spin-polarised): from 4.8 min (16 atoms, 175 k-points, light settings) to 1.9 h (32 atoms, 126 k-points, light settings) on 16 vCPUs, summing to 7.9 h.", "VASP, OFR2 single point, 3 runs (32 atoms, spin-polarised): from 32 min (180 k-points) to 3.0 h (162 k-points) on 32 vCPUs (AMD EPYC), summing to 4.7 h.", "The learned potential PET-OMat, finite-difference Hessian to precondition DFT's relaxation, 11 runs: from 9 s to 14 s (both of those: 16 atoms) on 4 vCPUs, summing to 2.1 min.", "VASP, OFR2 relaxation, 3 runs (16 atoms): from 12 min (175 k-points, 7 steps) to 68 min (324 k-points, spin-polarised, 4 steps) on 16 vCPUs, summing to 2.4 h.", "VASP, OFR2 relaxation, 7 runs (spin-polarised): from 78 min (16 atoms, 324 k-points, 4 steps) to 6.6 h (32 atoms, 162 k-points, 5 steps) on 32 vCPUs (AMD EPYC), summing to 25 h.", "VASP, OFR2 relaxation, unfinished (32 atoms, 81 k-points, spin-polarised): 10 h on 32 vCPUs (AMD EPYC).", "VASP, OFR2 single point with band energies, 3 runs (16 atoms, 324 k-points, bands at 78 k-points, spin-polarised): 46 to 55 min each on 16 vCPUs (AMD EPYC), summing to 2.6 h.", "Together these used 1478 vCPU-hours."]}}